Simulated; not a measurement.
{"formula": "AlAs", "space_group": "F-43m", "property": "relaxed structure and ground state", "method": {"name": "PBE0", "program": "dft", "in_general": "The crystal is relaxed with density functional theory in a plane-wave PAW code, using PBE0, a hybrid functional with a quarter of exact exchange, with spin. DFT starts from a learned potential's guess (PET-MAD or PET-OMat) where that lies near the starting structure, and from the starting structure too where the guess goes far. A few collinear magnetic orders are tried wherever a moment survives, and the relaxation keeps the starting symmetry unless such an order lowers it. All this is at 0 K, for perfectly ordered crystals, without zero-point energy, spin–orbit coupling, a Hubbard U or long-range dispersion forces. Here r²SCAN relaxes each crystal first and searches its magnetic orders. PBE0 then relaxes it again on a coarser k-mesh, and its energy is corrected to the usual mesh by the change that r²SCAN shows between the two. In HSE06, where we tested it, that leaves an error of about 2 meV per atom in an insulator, and up to 20 in a metal. Where both functionals give a crystal no moments and a gap of over 0.15 eV, and r²SCAN shows that the coarser mesh displaces its structure, that is corrected in the same way."}, "values": {"volume_Å3_per_atom": 22.92, "density_g_per_cm3": 3.69, "formation_energy_eV_per_atom": -0.629, "band_gap_eV": 2.75, "least_direct_gap_eV": 3.49, "magnetic_order": "none"}, "structure": {"cell": {"a": 5.681}, "sites": [["Al", "4a", 0, 0, 0], ["As", "4c", 0.25, 0.25, 0.25]], "relaxed_in": "PBE0", "starting_structure": "a measured one from the Crystallography Open Database", "before_relaxation": {"space_group": "F-43m", "cell": {"a": 5.661}, "sites": [["Al", "4a", 0, 0, 0], ["As", "4c", 0.25, 0.25, 0.25]]}}, "measured": ["Measured at an unlisted temperature: a = 5.661 Å (Leszczynski et al., Crystal Research and Technology 27, 97, 1992; COD 1540257). The relaxed volume is 1.1% larger."], "notes_on_the_results": {"notes": ["Relaxed AlAs: space group F-43m, 2 atoms in the primitive cell, 22.92 Å³ per atom, 3.69 g/cm³", "Neighbours: Al has 4 As at 2.46 Å [AlAs₄ tetrahedron]. As has 4 Al at 2.46 Å.", "Formation energy: −0.629 eV per atom, from fcc Al (space group Fm-3m) and grey As (space group R-3m).", "Magnetism: no moments.", "r²SCAN had relaxed the crystal to 22.89 Å³ per atom.", "Band gap (PBE0): 2.75 eV, indirect, from Γ to X. The least direct gap is 3.49 eV, at Γ. On this structure r²SCAN's gap is 1.81 eV, and its least direct gap is 2.62 eV."]}, "run_times": {"this_calculation": ["r²SCAN single point, 4 runs (2 atoms): from 1 s (9×9×9 k-mesh) to 3 s (6×6×6 k-mesh, spin-polarised) on 4 vCPUs (Intel Xeon), summing to 6 s.", "r²SCAN relaxation (2 atoms, 6×6×6 k-mesh, 3 steps): 3 s on 4 vCPUs (Intel Xeon 6975P-C).", "PBE0 relaxation (2 atoms, 5×5×5 k-mesh, 3 steps): 6 s on 16 vCPUs (Intel Xeon).", "r²SCAN single point with band energies, 4 runs (2 atoms, 6×6×6 k-mesh): from 1 s (bands at 52 k-points) to 1 s (bands at 11 k-points) on 4 vCPUs (Intel Xeon), summing to 4 s.", "PBE0 single point with band energies (2 atoms, 6×6×6 k-mesh, bands at 1 k-point): 16 s on 16 vCPUs (Intel Xeon).", "Together these used 6.7 vCPU-minutes."]}}